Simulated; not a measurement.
{"formula": "NiPdAu", "space_group": "Cmcm", "property": "magnetocrystalline anisotropy and orbital moments", "method": {"name": "r²SCAN with spin–orbit coupling, in the projected form, by second variation, summed by tetrahedra", "program": "dft", "known_error": "On 20 ferromagnetic metals in our tests, given their measured structures and orders, it had the measured easy direction for 16 and the anisotropy constant within a factor of two for 10, but another order can reverse its sign. r²SCAN has no unique form for spins that can tilt. On 60 random magnets with small cells, in the DFT code but with smearing, older PAW data and coarser k-meshes, the spin–orbit part in its multicollinear form, which we trust less, differed from the projected form's by a median of 21%, and had the other sign for 6. In the projected form, second variation came within 10% of self-consistent runs for 56 of the 58 of those that had both."}, "notes": ["These values belong to the calculated collinear order, which may well not be the real one, and another order would have others.", "The anisotropy field is 2K/M, the magnetic hardness is √(K/μ₀M²), and the bound on the energy product is for a coercivity as large as that field.", "With so heavy an element, second variation can be a third off a self-consistent result.", "The anisotropy is for 0 K, and includes the dipolar energy. We haven't tested the orbital moments against measurements.", "The remaining notes are on the crystal's structure and ground state.", "r²SCAN can give a metal moments that are too large, or that the real one lacks, and can choose the wrong order."], "caution": "The crystal's structure or ground state is in some doubt; see the notes after the results.", "structure": {"cell": {"a": 2.761, "b": 22.924, "c": 2.773}, "sites": [["Ni", "4c", 0, 0.2199, 0.25], ["Pd", "4c", 0, 0.3542, 0.25], ["Au", "4c", 0, 0.054, 0.25]], "relaxed_in": "r²SCAN", "starting_structure": "a calculated one from the Alexandria database"}, "values": {"anisotropy_constant_MJ_per_m3": 0.22, "anisotropy_energy_meV_per_magnetic_atom": 0.059, "easy_axis": "c", "hard_axis": "b", "direction_is_clear_of_the_k_point_error": true, "anisotropy_field_T": 2.0, "magnetic_hardness_parameter": 1.96, "bound_on_the_energy_product_kJ_per_m3": 14, "spin_magnetisation_T": 0.27, "orbital_moments_μB": {"spins along c": {"Ni": 0.062, "Pd": 0.016}, "spins along a": {"Ni": 0.06, "Pd": 0.016}}}, "ground_state": {"method": "r²SCAN", "program": "dft", "energy_above_hull_meV_per_atom": 77, "magnetic_order": "ferromagnetic", "kind_of_order_is_decided_in_this_method": false}, "notes_on_the_results": {"notes": ["Spin–orbit coupling is added to the collinear state by second variation. In r²SCAN the spin moments within atomic spheres are Ni 0.90, Pd 0.17 μB.", "The easiest direction is c. Spins along a cost 0.059 meV per magnetic atom more, and along b, the hardest, 0.165. The barrier between the first two is K = 0.216 MJ/m³, to within about 0.063 from the k-points and how they are summed.", "In meV per magnetic atom, the energy along a less that along c is made of +0.074 from spin–orbit coupling in second variation with smearing, −0.014 from removing the smearing and +0.000 from the dipolar fields between the atoms (without a sample's shape). Half the change in each element's spin–orbit energy is Ni +0.035, Pd −0.007, Au +0.038. That splits what two elements cause together equally between them, and would add up to the first part if second order were exact.", "Orbital moments are means over a site's atoms, projected on orthogonalised (Löwdin) atomic orbitals, in second variation, and positive where parallel to the atom's spin.", "The dipolar part is summed over the spin density of the run without spin–orbit coupling. It leaves out each atom's field on itself, taking an atom to be all the points that lie nearest to it.", "In its projected form, r²SCAN sees the spin density only along the direction that is being tested, so a tilt of the spins away from that direction has no exchange field.", "The finest k-mesh has 4,680 points. The directions' energies are summed on it by tetrahedra, which have no smearing but converge more slowly with the k-mesh. The density, the spin and orbital moments and the elements' shares have a Gaussian smearing of 0.1 eV. The PAW data and the cutoff, of 528 eV, are the defaults of the DFT code.", "The remaining notes are on the crystal's structure and ground state.", "The magnetic order is undecided, since the lowest states are too close to rank with confidence."]}, "run_times": {"this_property": ["r²SCAN single point (6 atoms, 585 k-points, spin-polarised): 57 s on 4 vCPUs (Intel Xeon).", "NumPy and SciPy, dipolar sum over the spin density: 6 s on 4 vCPUs (Intel Xeon).", "r²SCAN single point with force-theorem magnetic anisotropy, continued from the converged state (6 atoms, 585 k-points, 4,680-point k-mesh for the non-self-consistent bands, spin-polarised): 9.2 min on 4 vCPUs (Intel Xeon).", "Together these used 41 vCPU-minutes."]}}